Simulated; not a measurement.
{"formula": "HfTe2S6", "space_group": "C2/m", "property": "relaxed structure and formation energy", "method": {"name": "r²SCAN+rVV10", "program": "our DFT code", "known_error": "On layered crystals in our tests, it missed measured formation enthalpies by 0.08 eV per atom and volumes by 1.9% on average. Its competing phases and elements may have used one too. Put on one zero, their energies agreed within 0.13 meV per atom in nine of ten, but about one magnetic run in fifty ended in another state."}, "notes": ["The values with spin–orbit coupling rest on a further run, with no atom moved. All the others leave it out. In our tests on six compounds, our DFT code and VASP differed by 0.01 eV per atom on average in the coupling's effect on the formation energy.", "The hull is built from a list of measured and predicted phases of these elements, in the same method. Most of those were relaxed by a learned potential and then loosely by DFT, which in a few left the potential's cell as it was.", "In our tests the cohesive energies of 22 transition metals missed by 0.4 eV per atom on average, and a compound carries its elements' errors in proportion.", "A label such as S1 counts that element's sites, in the structure's order.", "The formation energy is relative to hcp Hf, trigonal Te and orthorhombic S₈.", "Our list of phases has no other structure of this formula, so none was compared.", "Without spin–orbit coupling, a narrow gap in r²SCAN+rVV10 of a compound of Sb, Te, Hg or Tl can be too wide as well as too narrow."], "values": {"formation_energy_eV_per_atom": -0.537, "energy_above_hull_meV_per_atom": 82, "cohesive_energy_eV_per_atom": 3.89, "band_gap_eV": 1.1, "gap_is_direct": false, "least_direct_gap_eV": 1.21, "density_g_per_cm3": 4.75, "volume_Å3_per_atom": 24.33, "magnetic_order": "none", "formation_energy_with_spin_orbit_eV_per_atom": -0.526, "band_gap_with_spin_orbit_eV": 1.01, "least_direct_gap_with_spin_orbit_eV": 1.07, "dimensions_of_bonding": 2, "is_polar": false, "nearest_neighbours_Å": {"Hf–S": 2.54, "Te–S": 2.61}, "neighbours": {"Hf": "6 S (2 at 2.54 and 4 at 2.57 Å) [HfS₆ octahedron, angles 87 to 93°]", "Te": "6 S at 2.61 to 2.71 Å [TeS₆ octahedron, angles 86 to 93°]", "S1": "1 Hf at 2.54 Å and 2 Te at 2.67 Å", "S2": "3 Te (2 at 2.65 and 1 at 2.71 Å)", "S3": "2 Hf at 2.57 Å and 1 Te at 2.61 Å"}, "shortest_distances_of_other_pairs_Å": {"Hf–Hf": 3.73}, "lowest_mixture_of_other_formulas": [{"formula": "HfS3", "space_group": "P2_1/m", "share_of_atoms": 0.444, "formation_energy_eV_per_atom": -1.393, "structure_is_from": "the Materials Project"}, {"formula": "S", "share_of_atoms": 0.333}, {"formula": "Te", "share_of_atoms": 0.222}], "energy_above_that_mixture_meV_per_atom": 82}, "structure": {"cell": {"a": 12.118, "b": 3.73, "c": 10.611, "beta": 114.05}, "sites": [["Hf", "2a", 0, 0, 0], ["Te", "4i", 0.3336, 0, 0.6697], ["S", "4i", -0.0057, 0, 0.2369], ["S", "4i", 0.3361, 0, 0.4152], ["S", "4i", 0.3402, 0, 0.9191]], "relaxed_in": "r²SCAN+rVV10", "before_relaxation": {"source": "a calculated one from the Alexandria database", "space_group": "C2/m", "cell": {"a": 13.659, "b": 3.757, "c": 11.365, "beta": 119.96}, "sites": [["Hf", "2a", 0, 0, 0], ["Te", "4i", 0.3343, 0, 0.67], ["S", "4i", 0.0038, 0, 0.227], ["S", "4i", 0.3253, 0, 0.4254], ["S", "4i", 0.3502, 0, 0.9107]]}}, "notes_on_the_results": {"notes": ["DFT reaches this structure both by itself and after a learned potential has taken the relaxation's first steps. No distortion of lower symmetry was looked for, except any that an order of spins or orbitals brings, so the crystal may be unstable against one.", "Through its 6 S, Hf shares edges with 2 Hf and 4 Te. Through its 6 S, Te shares edges with 2 Hf and 4 Te.", "The strongest bonds, judged by their lengths, form layers, and the shortest contact between those is S–S at 3.63 Å.", "No moments survive from a start with parallel spins.", "The band gap is indirect, from the zone-boundary point k = (0, 0, 0.5) to a point near k = (0.38, 0, −0.17). The least direct gap lies at the zone-boundary point k = (0, 0, 0.5). Here k is in the reciprocal axes of the conventional cell."]}, "run_times": {"relaxation_and_ground_state": ["The learned potential PET-MAD, first guess at the structure, which DFT may not use (9 atoms): 19 s on 4 vCPUs (AMD EPYC).", "Our DFT code, r²SCAN+rVV10 single point, 3 runs (9 atoms, 36 k-points): from 5 s to 11 s (spin-polarised) on 4 vCPUs (AMD EPYC), summing to 26 s.", "Our DFT code, r²SCAN+rVV10 relaxation, 3 runs (9 atoms, 36 k-points): from 18 s (8 steps) to 28 s (9 steps) on 4 vCPUs (AMD EPYC), summing to 70 s.", "Our DFT code, r²SCAN+rVV10 relaxation (9 atoms, 180 k-points, 5 steps): 10 s on 16 vCPUs (AMD EPYC).", "Our DFT code, r²SCAN+rVV10 single point with band energies (9 atoms, 36 k-points, bands at 102 k-points): 7 s on 16 vCPUs (AMD EPYC).", "Our DFT code, r²SCAN+rVV10 single point with band energies, 3 runs (9 atoms, 36 k-points): from 6 s (bands at 22 k-points) to 14 s (bands at 38 k-points) on 4 vCPUs (AMD EPYC), summing to 29 s.", "Our DFT code, r²SCAN+rVV10+SOC single point with band energies (9 atoms, 36 k-points, bands at 10 k-points): 10 s on 16 vCPUs (AMD EPYC).", "Together these used 17 vCPU-minutes."]}}